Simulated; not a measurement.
{"material": "amorphous Ga₀.₆Nb₀.₄O₁.₉ on Si", "family": "amorphous insulators on silicon, germanium and other cubic channels", "design": {"channel": "Si", "host": "Ga", "guest": "Nb", "share": 0.4, "nitrogen": 0}, "what": "one periodic stack of amorphous Ga₀.₆Nb₀.₄O₁.₉ and Si(001), with two interfaces", "formula": "Ga25Nb17O96Si88", "method": "A stack is periodic, with two abrupt interfaces on Si(001), and has no native oxide, interlayer, hydrogen or fixed charge. The insulator has just enough extra anions to take the electrons of the faces' cut bonds. The insulator was melted and quenched between the faces by the learned potential PET-MAD, with every mass set to 25 u, under restraints that keep the channel whole, its back bonds free of anions, the anions apart and the film unpolarised. Then r²SCAN relaxed it for up to about eight steps at one k-point, with the channel's inner planes held, and lined up the two sides by the potentials at their atoms. The insulator's edges are medians over 6 cells of the glass alone, which PET-MAD quenched and r²SCAN relaxed. They are from PBE0 with 1/ε∞ of exact exchange, in one snapshot of PET-MAD's zero-point and 300 K vibrations. The channel's edges are HSE06's at r²SCAN's lattice, with the valence edge raised as spin–orbit coupling raises r²SCAN's. The code is our DFT code, but for the channel's lattice and spin–orbit shift and the glass's ε∞, which are VASP's.", "check_against_measurements": {"summary": "This method failed its check, against internal photoemission from one group on 12 channels and photoemission from seven groups on silicon. Between channels, a change in the insulator's conduction edge over the channel's valence edge was 0.68 eV off (root mean square), where 0.5 was allowed and predicting no change gives 0.70. A change of insulator was 0.69 eV off for electrons, against 0.64, and 0.87 for holes, against 0.92. Without silica, both were about twice as far off as predicting no change. Against internal photoemission, the conduction edges of insulators other than silica lay 0.5 eV too low on silicon, on average, and 0.5 eV too high on germanium. Barriers for holes were 0.7 eV too high on average, and Al₂O₃'s and HfO₂'s on silicon 0.9 to 2.3 eV too high. Nine of the alloy channels weren't compared, SiGe among them. The channel's gap, which the barrier for electrons subtracts, is unchecked, as are the density, the permittivity and the bonds.", "properties": {}}, "caveats": ["The potential feels no long-range field, and it sets where the ions near the interface end up, and so the interface's dipole. Melting eight pairs again in r²SCAN moved their mean barriers by up to 0.7 eV, and the standard errors leave that out.", "A stack has a gap if r²SCAN gives it over 0.3 eV at its one k-point. The others are averaged in, and the mean is unsound if they are the majority.", "By our own rule, a cell is partly crystallised if its cations' strongest Bragg peak is over half a perfect crystal's. Glassy ones have 0.15 to 0.4 of it, and some lie between.", "The hybrid's gaps of these glasses can miss those of real films by about 2 eV either way. Silica's is 9.9 eV against a measured 8.9 (Afanas'ev and Stesmans, 2000)."], "this_stack": {"electron_barrier_ev": null, "hole_barrier_ev": null, "r2scan_gap_at_one_k_point_ev": 0.053}, "mean_of_all_stacks": {"electron_barrier_ev": null, "hole_barrier_ev": null, "percent_with_a_gap": 30.0}, "partly_crystallised": false, "strongest_bragg_peak_of_the_cations": 0.182, "mean_atom_of_the_channel_faces": {"bonds_to_insulator_anions": 2.0, "bonds_to_insulator_cations": 0.0, "bonds_along_the_face": 0.0, "share_with_under_four_bonds": 0.0}, "largest_force_left_ev_angstrom": 0.129, "quench_ps": 15.3, "structure_from_learned_potential": {"lattice_angstrom": [[10.88, 0.0, 0.0], [0.0, 10.88, 0.0], [0.0, 0.0, 32.088]], "sites_fractional": [["Si", 0.0058, 0.0192, 0.4302], ["Si", 0.2215, 0.2182, 0.4227], ["Si", 0.9941, 0.4706, 0.4263], ["Si", 0.2579, 0.771, 0.4281], ["Si", 0.4676, 0.9755, 0.4229], ["Si", 0.7742, 0.2775, 0.4247], ["Si", 0.5216, 0.5238, 0.4252], ["Si", 0.7316, 0.7313, 0.4278], ["Si", 0.1231, 0.3656, 0.3798], ["Si", 0.3675, 0.1185, 0.3803], ["Si", 0.1156, 0.8767, 0.3852], ["Si", 0.369, 0.6259, 0.3847], ["Si", 0.6252, 0.3778, 0.3829], ["Si", 0.8719, 0.125, 0.3834], ["Si", 0.6226, 0.872, 0.3837], ["Si", 0.8802, 0.6233, 0.3865], ["Si", 0.9953, 0.245, 0.3383], ["Si", 0.2423, 0.9947, 0.339], ["Si", 0.9984, 0.7485, 0.3413], ["Si", 0.2496, 0.4987, 0.3404], ["Si", 0.4987, 0.2493, 0.3408], ["Si", 0.7471, 0.9988, 0.3409], ["Si", 0.4969, 0.7478, 0.3402], ["Si", 0.7528, 0.502, 0.3405], ["Si", 0.125, 0.125, 0.2967], ["Si", 0.375, 0.375, 0.2967], ["Si", 0.125, 0.625, 0.2967], ["Si", 0.375, 0.875, 0.2967], ["Si", 0.625, 0.125, 0.2967], ["Si", 0.875, 0.375, 0.2967], ["Si", 0.625, 0.625, 0.2967], ["Si", 0.875, 0.875, 0.2967], ["Si", 0.0, 0.0, 0.2543], ["Si", 0.25, 0.25, 0.2543], ["Si", 0.0, 0.5, 0.2543], ["Si", 0.25, 0.75, 0.2543], ["Si", 0.5, 0.0, 0.2543], ["Si", 0.75, 0.25, 0.2543], ["Si", 0.5, 0.5, 0.2543], ["Si", 0.75, 0.75, 0.2543], ["Si", 0.125, 0.375, 0.2119], ["Si", 0.375, 0.125, 0.2119], ["Si", 0.125, 0.875, 0.2119], ["Si", 0.375, 0.625, 0.2119], ["Si", 0.625, 0.375, 0.2119], ["Si", 0.875, 0.125, 0.2119], ["Si", 0.625, 0.875, 0.2119], ["Si", 0.875, 0.625, 0.2119], ["Si", 0.0, 0.25, 0.1695], ["Si", 0.25, 0.0, 0.1695], ["Si", 0.0, 0.75, 0.1695], ["Si", 0.25, 0.5, 0.1695], ["Si", 0.5, 0.25, 0.1695], ["Si", 0.75, 0.0, 0.1695], ["Si", 0.5, 0.75, 0.1695], ["Si", 0.75, 0.5, 0.1695], ["Si", 0.125, 0.125, 0.1271], ["Si", 0.375, 0.375, 0.1271], ["Si", 0.125, 0.625, 0.1271], ["Si", 0.375, 0.875, 0.1271], ["Si", 0.625, 0.125, 0.1271], ["Si", 0.875, 0.375, 0.1271], ["Si", 0.625, 0.625, 0.1271], ["Si", 0.875, 0.875, 0.1271], ["Si", 0.0012, 0.9986, 0.0833], ["Si", 0.2506, 0.2492, 0.0848], ["Si", 0.9982, 0.5027, 0.0846], ["Si", 0.2496, 0.7494, 0.0866], ["Si", 0.5058, 0.9958, 0.0862], ["Si", 0.7488, 0.2533, 0.0835], ["Si", 0.5025, 0.4995, 0.0832], ["Si", 0.7525, 0.749, 0.0825], ["Si", 0.1266, 0.378, 0.0435], ["Si", 0.3803, 0.12, 0.046], ["Si", 0.1244, 0.8648, 0.0426], ["Si", 0.379, 0.6341, 0.0441], ["Si", 0.6264, 0.3788, 0.0381], ["Si", 0.8796, 0.1299, 0.0414], ["Si", 0.6282, 0.8771, 0.0406], ["Si", 0.879, 0.6263, 0.0389], ["Si", 0.9883, 0.2735, 0.9993], ["Si", 0.2788, 0.9687, 0.0071], ["Si", 0.0228, 0.7302, 0.9936], ["Si", 0.2312, 0.5299, 0.0053], ["Si", 0.511, 0.2278, 0.0007], ["Si", 0.7285, 0.0326, 0.0009], ["Si", 0.4854, 0.7693, 0.9983], ["Si", 0.7795, 0.4806, 0.995], ["O", 0.0434, 0.2513, 0.7423], ["Ga", 0.187, 0.3856, 0.4954], ["O", 0.0742, 0.4941, 0.4698], ["Ga", 0.561, 0.1365, 0.8361], ["O", 0.6562, 0.8849, 0.6023], ["Ga", 0.6567, 0.645, 0.9212], ["O", 0.4749, 0.2715, 0.6175], ["Nb", 0.2802, 0.8987, 0.5908], ["O", 0.5863, 0.5806, 0.7101], ["O", 0.2254, 0.6142, 0.8049], ["O", 0.0322, 0.6414, 0.7524], ["Ga", 0.5801, 0.4351, 0.8547], ["Nb", 0.6048, 0.303, 0.585], ["O", 0.4316, 0.9638, 0.5798], ["Ga", 0.5611, 0.6084, 0.5892], ["Nb", 0.3703, 0.3916, 0.92], ["Ga", 0.8011, 0.525, 0.6369], ["O", 0.868, 0.9728, 0.6427], ["O", 0.0542, 0.2271, 0.9562], ["Nb", 0.1588, 0.9445, 0.6969], ["O", 0.849, 0.5562, 0.6924], ["O", 0.4651, 0.1214, 0.6815], ["Nb", 0.3219, 0.6171, 0.6594], ["O", 0.7218, 0.6456, 0.6055], ["Ga", 0.8292, 0.9008, 0.506], ["Nb", 0.9517, 0.3825, 0.5661], ["O", 0.9791, 0.7827, 0.9498], ["Nb", 0.5577, 0.154, 0.7309], ["Ga", 0.8531, 0.1435, 0.6279], ["O", 0.8748, 0.8406, 0.56], ["O", 0.3107, 0.8345, 0.8328], ["O", 0.2267, 0.2354, 0.617], ["Ga", 0.6004, 0.0225, 0.5734], ["O", 0.5573, 0.1826, 0.5433], ["O", 0.7786, 0.7774, 0.4726], ["O", 0.6443, 0.1874, 0.7884], ["O", 0.1059, 0.7868, 0.6887], ["O", 0.945, 0.9791, 0.4742], ["O", 0.1972, 0.04, 0.9725], ["O", 0.4754, 0.557, 0.6367], ["Ga", 0.9611, 0.7525, 0.7877], ["O", 0.6349, 0.6021, 0.8644], ["Nb", 0.0264, 0.0505, 0.8254], ["O", 0.2712, 0.5106, 0.523], ["O", 0.7001, 0.9997, 0.5246], ["O", 0.4649, 0.7418, 0.7731], ["O", 0.368, 0.8706, 0.4375], ["O", 0.1279, 0.6232, 0.9866], ["Ga", 0.3958, 0.3417, 0.7972], ["Ga", 0.1329, 0.1705, 0.5751], ["O", 0.0997, 0.3023, 0.5371], ["O", 0.4719, 0.6798, 0.5489], ["O", 0.7434, 0.4062, 0.8355], ["O", 0.2944, 0.6118, 0.7165], ["Ga", 0.1822, 0.5393, 0.7547], ["O", 0.942, 0.4458, 0.6189], ["O", 0.9672, 0.2023, 0.5891], ["O", 0.4639, 0.9976, 0.8302], ["Ga", 0.5505, 0.4377, 0.6774], ["O", 0.0751, 0.0724, 0.8825], ["O", 0.4747, 0.2843, 0.8471], ["O", 0.0349, 0.8966, 0.8011], ["O", 0.2271, 0.1479, 0.7019], ["O", 0.4731, 0.474, 0.4695], ["O", 0.1827, 0.5664, 0.6319], ["O", 0.3558, 0.7468, 0.9017], ["Nb", 0.3362, 0.2299, 0.6613], ["O", 0.3814, 0.8757, 0.9854], ["O", 0.2682, 0.9174, 0.7417], ["O", 0.2754, 0.2837, 0.4642], ["O", 0.6199, 0.1299, 0.9884], ["Ga", 0.7863, 0.2774, 0.7993], ["O", 0.9999, 0.0009, 0.7139], ["O", 0.8994, 0.6807, 0.8359], ["O", 0.3001, 0.5079, 0.8795], ["Ga", 0.9398, 0.7666, 0.8926], ["O", 0.674, 0.4104, 0.6354], ["Nb", 0.4019, 0.8941, 0.7801], ["O", 0.5471, 0.7001, 0.9599], ["O", 0.3339, 0.7717, 0.6368], ["O", 0.243, 0.3794, 0.7741], ["Ga", 0.7673, 0.582, 0.8284], ["O", 0.2163, 0.9741, 0.6418], ["Ga", 0.7434, 0.6676, 0.7202], ["Nb", 0.247, 0.6646, 0.8592], ["Ga", 0.1566, 0.6383, 0.516], ["Ga", 0.624, 0.1226, 0.4931], ["O", 0.8833, 0.2461, 0.6717], ["Ga", 0.2084, 0.2163, 0.7555], ["Nb", 0.4039, 0.9009, 0.8829], ["O", 0.0985, 0.7102, 0.8792], ["O", 0.8817, 0.3719, 0.9869], ["Nb", 0.8045, 0.8172, 0.6117], ["O", 0.8315, 0.3716, 0.7548], ["O", 0.7257, 0.06, 0.716], ["O", 0.4337, 0.2649, 0.9596], ["O", 0.116, 0.1201, 0.4389], ["O", 0.7478, 0.5337, 0.9499], ["O", 0.7087, 0.6253, 0.7762], ["O", 0.1803, 0.7526, 0.5653], ["Ga", 0.5419, 0.5954, 0.7658], ["O", 0.5487, 0.4529, 0.5585], ["O", 0.1653, 0.1169, 0.8004], ["Nb", 0.8355, 0.9397, 0.7051], ["O", 0.723, 0.2281, 0.4685], ["O", 0.9, 0.1568, 0.8125], ["O", 0.882, 0.3757, 0.4387], ["O", 0.3723, 0.3861, 0.681], ["O", 0.5689, 0.9017, 0.9004], ["O", 0.4051, 0.2046, 0.7626], ["Nb", 0.173, 0.1357, 0.9239], ["Nb", 0.7413, 0.954, 0.8999], ["O", 0.7545, 0.795, 0.678], ["O", 0.0296, 0.5582, 0.5505], ["O", 0.5186, 0.9811, 0.7514], ["O", 0.8434, 0.8118, 0.7478], ["O", 0.6263, 0.6269, 0.4361], ["O", 0.7929, 0.3605, 0.5552], ["O", 0.7675, 0.7691, 0.9063], ["O", 0.4946, 0.4773, 0.8019], ["O", 0.1959, 0.7315, 0.472], ["O", 0.5302, 0.4396, 0.9097], ["O", 0.1841, 0.017, 0.5628], ["O", 0.7828, 0.9942, 0.9548], ["O", 0.2544, 0.2684, 0.9004], ["O", 0.6867, 0.0958, 0.8718], ["Ga", 0.0755, 0.65, 0.5974], ["O", 0.0788, 0.4732, 0.7045], ["Nb", 0.9463, 0.3497, 0.713], ["O", 0.893, 0.9293, 0.8709], ["Ga", 0.0139, 0.6353, 0.6921], ["O", 0.6989, 0.1469, 0.6049], ["O", 0.5971, 0.3104, 0.7133], ["O", 0.316, 0.0262, 0.9049], ["Ga", 0.4411, 0.5397, 0.5192], ["O", 0.9525, 0.693, 0.6338], ["O", 0.3013, 0.4739, 0.9648], ["O", 0.5087, 0.0476, 0.4639]]}, "structure_after_r2scan": {"lattice_angstrom": [[10.88, 0.0, 0.0], [0.0, 10.88, 0.0], [0.0, 0.0, 32.088]], "sites_fractional": [["Si", 0.0096, 0.021, 0.4283], ["Si", 0.2257, 0.2167, 0.421], ["Si", 0.9968, 0.4712, 0.4244], ["Si", 0.2607, 0.7716, 0.4261], ["Si", 0.4696, 0.974, 0.4219], ["Si", 0.7781, 0.2793, 0.4234], ["Si", 0.5241, 0.5252, 0.4234], ["Si", 0.7338, 0.7298, 0.4265], ["Si", 0.1272, 0.366, 0.3791], ["Si", 0.3715, 0.1179, 0.3795], ["Si", 0.1177, 0.8774, 0.3844], ["Si", 0.3711, 0.6265, 0.3838], ["Si", 0.6274, 0.3782, 0.3824], ["Si", 0.8739, 0.1261, 0.3827], ["Si", 0.6256, 0.8721, 0.3835], ["Si", 0.8826, 0.624, 0.3859], ["Si", 0.997, 0.2463, 0.3381], ["Si", 0.2438, 0.9958, 0.3387], ["Si", 0.9997, 0.7496, 0.3407], ["Si", 0.2513, 0.4999, 0.3398], ["Si", 0.5005, 0.25, 0.3402], ["Si", 0.7482, 0.9996, 0.3405], ["Si", 0.4987, 0.7492, 0.3399], ["Si", 0.7542, 0.5024, 0.3402], ["Si", 0.125, 0.125, 0.2967], ["Si", 0.375, 0.375, 0.2967], ["Si", 0.125, 0.625, 0.2967], ["Si", 0.375, 0.875, 0.2967], ["Si", 0.625, 0.125, 0.2967], ["Si", 0.875, 0.375, 0.2967], ["Si", 0.625, 0.625, 0.2967], ["Si", 0.875, 0.875, 0.2967], ["Si", 0.0, 0.0, 0.2543], ["Si", 0.25, 0.25, 0.2543], ["Si", 0.0, 0.5, 0.2543], ["Si", 0.25, 0.75, 0.2543], ["Si", 0.5, 0.0, 0.2543], ["Si", 0.75, 0.25, 0.2543], ["Si", 0.5, 0.5, 0.2543], ["Si", 0.75, 0.75, 0.2543], ["Si", 0.125, 0.375, 0.2119], ["Si", 0.375, 0.125, 0.2119], ["Si", 0.125, 0.875, 0.2119], ["Si", 0.375, 0.625, 0.2119], ["Si", 0.625, 0.375, 0.2119], ["Si", 0.875, 0.125, 0.2119], ["Si", 0.625, 0.875, 0.2119], ["Si", 0.875, 0.625, 0.2119], ["Si", 0.0, 0.25, 0.1695], ["Si", 0.25, 0.0, 0.1695], ["Si", 0.0, 0.75, 0.1695], ["Si", 0.25, 0.5, 0.1695], ["Si", 0.5, 0.25, 0.1695], ["Si", 0.75, 0.0, 0.1695], ["Si", 0.5, 0.75, 0.1695], ["Si", 0.75, 0.5, 0.1695], ["Si", 0.125, 0.125, 0.1271], ["Si", 0.375, 0.375, 0.1271], ["Si", 0.125, 0.625, 0.1271], ["Si", 0.375, 0.875, 0.1271], ["Si", 0.625, 0.125, 0.1271], ["Si", 0.875, 0.375, 0.1271], ["Si", 0.625, 0.625, 0.1271], ["Si", 0.875, 0.875, 0.1271], ["Si", 0.9996, 0.9999, 0.0832], ["Si", 0.2494, 0.2496, 0.0847], ["Si", 0.9979, 0.5025, 0.0842], ["Si", 0.2482, 0.7509, 0.0864], ["Si", 0.5047, 0.9964, 0.0858], ["Si", 0.7483, 0.2533, 0.0833], ["Si", 0.5019, 0.4999, 0.0834], ["Si", 0.7518, 0.7493, 0.0824], ["Si", 0.126, 0.3772, 0.0423], ["Si", 0.3771, 0.12, 0.0454], ["Si", 0.1221, 0.8671, 0.0421], ["Si", 0.3785, 0.6345, 0.0442], ["Si", 0.6253, 0.3793, 0.0379], ["Si", 0.877, 0.1292, 0.0402], ["Si", 0.6268, 0.8763, 0.0397], ["Si", 0.8767, 0.6257, 0.0383], ["Si", 0.9846, 0.2745, 0.9988], ["Si", 0.2777, 0.9684, 0.0066], ["Si", 0.0211, 0.7311, 0.9944], ["Si", 0.2294, 0.5333, 0.0059], ["Si", 0.5089, 0.2289, 0.0017], ["Si", 0.7225, 0.0338, 0.0001], ["Si", 0.4828, 0.7687, 0.9978], ["Si", 0.7769, 0.4801, 0.9947], ["O", 0.0463, 0.2453, 0.7369], ["Ga", 0.1934, 0.3819, 0.493], ["O", 0.0795, 0.4947, 0.4684], ["Ga", 0.5602, 0.1343, 0.8323], ["O", 0.6591, 0.8803, 0.598], ["Ga", 0.654, 0.6464, 0.9207], ["O", 0.4791, 0.2678, 0.6141], ["Nb", 0.283, 0.8936, 0.5862], ["O", 0.5868, 0.5781, 0.7067], ["O", 0.2231, 0.6119, 0.8032], ["O", 0.0356, 0.6444, 0.7495], ["Ga", 0.5742, 0.4347, 0.8519], ["Nb", 0.6082, 0.3005, 0.5812], ["O", 0.4345, 0.961, 0.5762], ["Ga", 0.5646, 0.6055, 0.5859], ["Nb", 0.3667, 0.3937, 0.9214], ["Ga", 0.8051, 0.5222, 0.6338], ["O", 0.8705, 0.9692, 0.6381], ["O", 0.0508, 0.2243, 0.9555], ["Nb", 0.1612, 0.9365, 0.692], ["O", 0.8494, 0.5541, 0.6895], ["O", 0.4682, 0.1182, 0.6776], ["Nb", 0.3242, 0.6138, 0.6561], ["O", 0.7254, 0.6409, 0.6018], ["Ga", 0.8344, 0.9007, 0.5033], ["Nb", 0.9555, 0.379, 0.5636], ["O", 0.9782, 0.7847, 0.9501], ["Nb", 0.5599, 0.1498, 0.7269], ["Ga", 0.8558, 0.1394, 0.6242], ["O", 0.8794, 0.8392, 0.5571], ["O", 0.3104, 0.8331, 0.8299], ["O", 0.2324, 0.2282, 0.612], ["Ga", 0.6028, 0.0183, 0.5694], ["O", 0.5601, 0.1812, 0.5401], ["O", 0.7848, 0.7749, 0.4711], ["O", 0.6454, 0.1846, 0.7847], ["O", 0.1141, 0.7767, 0.6832], ["O", 0.9495, 0.9815, 0.4726], ["O", 0.1986, 0.0357, 0.9697], ["O", 0.4784, 0.554, 0.6332], ["Ga", 0.9578, 0.7525, 0.7849], ["O", 0.6309, 0.6004, 0.8633], ["Nb", 0.0266, 0.0535, 0.8233], ["O", 0.2727, 0.5087, 0.521], ["O", 0.7038, 0.9986, 0.5213], ["O", 0.4649, 0.7424, 0.7694], ["O", 0.3704, 0.8697, 0.4373], ["O", 0.1263, 0.6249, 0.9863], ["Ga", 0.3951, 0.3403, 0.7929], ["Ga", 0.1356, 0.1651, 0.5705], ["O", 0.1038, 0.2997, 0.5342], ["O", 0.474, 0.6786, 0.5463], ["O", 0.7373, 0.4074, 0.8315], ["O", 0.2986, 0.6061, 0.7134], ["Ga", 0.1838, 0.5401, 0.7525], ["O", 0.9449, 0.4379, 0.6171], ["O", 0.9716, 0.1991, 0.5863], ["O", 0.4595, 0.9982, 0.8268], ["Ga", 0.553, 0.4356, 0.6737], ["O", 0.079, 0.0726, 0.8797], ["O", 0.4748, 0.282, 0.8417], ["O", 0.025, 0.9007, 0.7983], ["O", 0.2299, 0.145, 0.697], ["O", 0.4724, 0.4724, 0.4671], ["O", 0.1875, 0.5604, 0.628], ["O", 0.3432, 0.7543, 0.9], ["Nb", 0.3384, 0.2266, 0.657], ["O", 0.3793, 0.8752, 0.9848], ["O", 0.2663, 0.9153, 0.7386], ["O", 0.2826, 0.2801, 0.4627], ["O", 0.6146, 0.1309, 0.9864], ["Ga", 0.7845, 0.2785, 0.7967], ["O", 0.0036, 0.991, 0.708], ["O", 0.8939, 0.6817, 0.8324], ["O", 0.2975, 0.5119, 0.879], ["Ga", 0.9386, 0.7705, 0.8937], ["O", 0.6774, 0.4072, 0.6322], ["Nb", 0.3983, 0.8924, 0.7774], ["O", 0.5391, 0.7016, 0.9575], ["O", 0.3377, 0.767, 0.6328], ["O", 0.2427, 0.3776, 0.7696], ["Ga", 0.7612, 0.5849, 0.8264], ["O", 0.2181, 0.9691, 0.637], ["Ga", 0.7438, 0.6658, 0.7177], ["Nb", 0.242, 0.6643, 0.858], ["Ga", 0.1515, 0.6286, 0.5104], ["Ga", 0.6281, 0.1219, 0.4897], ["O", 0.8827, 0.2406, 0.6686], ["Ga", 0.2119, 0.2124, 0.751], ["Nb", 0.401, 0.9044, 0.8803], ["O", 0.0909, 0.7081, 0.8766], ["O", 0.8795, 0.3725, 0.9846], ["Nb", 0.8072, 0.8131, 0.6081], ["O", 0.8349, 0.3671, 0.7515], ["O", 0.7224, 0.0565, 0.712], ["O", 0.4294, 0.2713, 0.961], ["O", 0.1192, 0.1214, 0.438], ["O", 0.7419, 0.534, 0.9497], ["O", 0.7035, 0.6239, 0.7736], ["O", 0.1823, 0.7496, 0.5623], ["Ga", 0.5384, 0.5942, 0.762], ["O", 0.5523, 0.4508, 0.555], ["O", 0.1638, 0.1169, 0.7967], ["Nb", 0.8337, 0.9364, 0.7005], ["O", 0.7282, 0.23, 0.4676], ["O", 0.9017, 0.1625, 0.8114], ["O", 0.8859, 0.3771, 0.4381], ["O", 0.3732, 0.3831, 0.6763], ["O", 0.5667, 0.8959, 0.8959], ["O", 0.4037, 0.2039, 0.7581], ["Nb", 0.1708, 0.1366, 0.9234], ["Nb", 0.7383, 0.954, 0.8982], ["O", 0.7555, 0.7916, 0.6737], ["O", 0.0299, 0.5533, 0.5483], ["O", 0.5152, 0.9818, 0.7491], ["O", 0.8434, 0.8043, 0.7431], ["O", 0.6273, 0.6277, 0.4365], ["O", 0.7956, 0.3591, 0.5536], ["O", 0.7655, 0.7684, 0.9045], ["O", 0.4897, 0.4785, 0.7987], ["O", 0.1962, 0.731, 0.4697], ["O", 0.5258, 0.4326, 0.9067], ["O", 0.187, 0.0119, 0.5583], ["O", 0.7745, 0.9936, 0.9533], ["O", 0.2498, 0.2736, 0.9012], ["O", 0.6827, 0.0932, 0.8689], ["Ga", 0.0807, 0.6472, 0.5942], ["O", 0.078, 0.4716, 0.7019], ["Nb", 0.9478, 0.3455, 0.7093], ["O", 0.8919, 0.9307, 0.8707], ["Ga", 0.0142, 0.6321, 0.6898], ["O", 0.7022, 0.1438, 0.601], ["O", 0.5966, 0.3082, 0.7097], ["O", 0.32, 0.0343, 0.902], ["Ga", 0.4418, 0.5397, 0.5165], ["O", 0.9544, 0.6866, 0.63], ["O", 0.3027, 0.4843, 0.9644], ["O", 0.5083, 0.0469, 0.4632]]}, "definitions": "The barrier for holes is the channel's valence edge less the insulator's, and that for electrons is the insulator's conduction edge less the channel's. By our own rule, the glass's valence edge passes over one filled level for every 20 anions, which in oxides usually puts it 0.2 to 0.7 eV under the highest, and with nitrogen can put it further. Its conduction edge passes over up to as many empty levels that are spread over fewer than ten atoms.", "notes_on_the_results": {"why_null": "Most of this design's stacks have no gap, so charge can cross their interfaces and pin the line-up. The mean barriers are left null, as are those of each stack with no gap."}, "run_times": ["r²SCAN and HSE06 on the channel's crystal in our DFT code (8 atoms): 26 s on 16 vCPUs (Intel Xeon).", "melt, quench and vibrations of the glass with PET-MAD, 6 runs (110 atoms): 2,118 to 2,703 s each on 4 vCPUs (AMD EPYC).", "r²SCAN relaxation of the glass in our DFT code, 6 runs (110 atoms): 186 to 774 s each on 16 vCPUs (AMD EPYC, Intel Xeon).", "levels of the glass in our DFT code, once with HSE06 and twice with dielectric-dependent PBE0, 6 runs (110 atoms): 382 to 676 s each on 16 vCPUs (AMD EPYC, Intel Xeon).", "melt and quench of the insulator on the channel with PET-MAD, 10 runs (226 atoms): 1,170 to 1,591 s each on 16 vCPUs (AMD EPYC).", "r²SCAN relaxation of the stack in our DFT code, 10 runs (226 atoms): 183 to 488 s each on 16 vCPUs (AMD EPYC, Intel Xeon)."]}